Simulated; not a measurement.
{"formula": "MgCO3", "space_group": "R-3c", "property": "relaxed structure and ground state", "method": {"name": "HSEsol", "program": "dft", "in_general": "The crystal is relaxed with density functional theory in a plane-wave PAW code, using HSEsol, a hybrid of PBEsol with a quarter of exact exchange at short range, with spin. DFT starts from a learned potential's guess (PET-MAD or PET-OMat) where that lies near the starting structure, and from the starting structure too where the guess goes far. A few collinear magnetic orders are tried wherever a moment survives, and the relaxation keeps the starting symmetry unless such an order lowers it. All this is at 0 K, for perfectly ordered crystals, without zero-point energy, spin–orbit coupling, a Hubbard U or long-range dispersion forces. Here r²SCAN relaxes each crystal first and searches its magnetic orders. HSEsol then relaxes it again on a coarser k-mesh, and its energy is corrected to the usual mesh by the change that r²SCAN shows between the two. In HSE06, where we tested it, that leaves an error of about 2 meV per atom in an insulator, and up to 20 in a metal. Where both functionals give a crystal no moments and a gap of over 0.15 eV, and r²SCAN shows that the coarser mesh displaces its structure, that is corrected in the same way.", "caveats": ["HSEsol keeps HSE06's screening length, which HSE06's authors chose partly by its agreement with 13 solids' measured band gaps, and this crystal may have been among them."]}, "values": {"volume_Å3_per_atom": 9.1, "density_g_per_cm3": 3.08, "formation_energy_eV_per_atom": -2.196, "band_gap_eV": 7.17, "least_direct_gap_eV": 7.73, "magnetic_order": "none"}, "structure": {"cell": {"a": 4.607, "c": 14.846}, "sites": [["Mg", "6b", 0, 0, 0], ["C", "6a", 0, 0, 0.25], ["O", "18e", 0.2767, 0, 0.25]], "relaxed_in": "HSEsol", "starting_structure": "a measured one from the Crystallography Open Database", "before_relaxation": {"space_group": "R-3c", "cell": {"a": 4.635, "c": 15.019}, "sites": [["Mg", "6b", 0, 0, 0], ["C", "6a", 0, 0, 0.25], ["O", "18e", 0.2778, 0, 0.25]]}}, "measured": ["Measured at 297 K: a = 4.635 Å and c = 15.019 Å (Markgraf and Reeder, American Mineralogist 70, 590, 1985; COD 9000971). The relaxed volume is 2.3% smaller. In the measured cell, the relaxed fractional coordinates put every atom within 0.01 Å of its measured place."], "notes_on_the_results": {"notes": ["Relaxed MgCO₃: space group R-3c, 10 atoms in the primitive cell, 9.10 Å³ per atom, 3.08 g/cm³", "Neighbours: Mg has 6 O at 2.09 Å [MgO₆ octahedron]. C has 3 O at 1.27 Å. O has 1 C at 1.27 Å and 2 Mg at 2.09 Å. The shortest Mg–Mg distance is 3.63 Å.", "Formation energy: −2.196 eV per atom, from hcp Mg (space group P6_3/mmc), graphite (space group P6_3/mmc) and O₂ molecules.", "Magnetism: no moments.", "r²SCAN had relaxed the crystal to 9.28 Å³ per atom.", "Band gap (HSEsol): 7.17 eV, indirect, from a point near k = (0.31, 0.31, 0) to a point near k = (0, 0, 1). The least direct gap is 7.73 eV, at a point near k = (0.02, 0.02, 0.67). On this structure r²SCAN's gap is 5.91 eV, and its least direct gap is 6.53 eV. Here k is in the reciprocal axes of the conventional cell."]}, "run_times": {"this_calculation": ["r²SCAN single point, 4 runs (10 atoms): from 2 s (50 k-points) to 20 s (100 k-points, spin-polarised) on 4 vCPUs (Intel Xeon), summing to 34 s.", "r²SCAN relaxation (10 atoms, 100 k-points, 5 steps): 38 s on 4 vCPUs (Intel Xeon).", "HSEsol relaxation (10 atoms, 50 k-points, 4 steps): 32 s on 16 vCPUs (Intel Xeon).", "r²SCAN single point with band energies, 3 runs (10 atoms, 100 k-points): from 4 s (bands at 29 k-points) to 12 s (bands at 92 k-points) on 4 vCPUs (Intel Xeon), summing to 20 s.", "HSEsol single point with band energies (10 atoms, 4×4×4 k-mesh, bands at 4 k-points): 10 s on 16 vCPUs (Intel Xeon).", "Together these used 17 vCPU-minutes."]}}